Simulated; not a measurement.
{"formula": "Na4(O2)3", "space_group": "Cc", "property": "relaxed structure and formation energy", "method": {"name": "r²SCAN", "program": "dft", "known_error": "On oxides and halides in our tests, it missed measured formation enthalpies by 0.07 eV per atom and volumes by 1% on average. Its competing phases and elements may have used any of our builds. Put on one zero, their energies agreed within 0.13 meV per atom in nine of ten, but about one magnetic run in fifty ended in another state."}, "notes": ["A learned potential took the relaxation's first steps, and DFT finished it. No distortion of lower symmetry was looked for, except any that an order of spins or orbitals brings, so the crystal may be unstable against one.", "The hull is built from a list of measured and predicted phases of these elements, in the same method. Most of those were relaxed by a learned potential and then loosely by DFT, which in a few left the potential's cell as it was.", "The formula unit of a net moment is Na₂O₃.", "A label such as Na1 counts that element's sites, in the structure's order.", "The crystal's structure is within 0.1 Å of space group R3c.", "The formation energy is relative to bcc Na and O₂ molecules.", "r²SCAN can give a metal moments that are too large, or that the real one lacks, and can choose the wrong order."], "caution": "Some of these results are doubtful; see the notes after them.", "values": {"formation_energy_eV_per_atom": -0.987, "energy_above_hull_meV_per_atom": 5, "cohesive_energy_eV_per_atom": 3.12, "band_gap_eV": 0.0, "states_at_fermi_level_per_eV_per_atom": 0.21, "unenhanced_sommerfeld_coefficient_mJ_per_K2_per_mol_of_atoms": 0.5, "density_g_per_cm3": 2.65, "volume_Å3_per_atom": 11.78, "magnetic_order": "ferromagnetic", "kind_of_order_is_decided_in_this_method": false, "net_moment_μB_per_formula_unit": 1.0, "dimensions_of_bonding": 3, "is_polar": true, "nearest_neighbours_Å": {"O–O": 1.39, "Na–O": 2.35}, "neighbours": {"Na1": "6 O (3 at 2.35, 2 at 2.44 and 1 at 2.46 Å) [NaO₆ trigonal prism; 3 more O at 2.82 to 2.84 Å]", "Na2, Na3 and Na4": "8 O at 2.36 to 2.55 Å [1 more O at 3.14 to 3.15 Å]", "O1, O2, O3, O4, O5 and O6": "1 O at 1.39 Å and 5 Na at 2.35 to 2.55 Å"}, "shortest_distances_of_other_pairs_Å": {"Na–Na": 3.09}, "lowest_mixture_of_other_formulas": [{"formula": "NaO2", "space_group": "Pnnm", "share_of_atoms": 0.6, "formation_energy_eV_per_atom": -0.856, "structure_is_from": "the Materials Project"}, {"formula": "Na2O2", "space_group": "P-62m", "share_of_atoms": 0.4, "formation_energy_eV_per_atom": -1.196, "structure_is_from": "the Materials Project"}], "energy_above_that_mixture_meV_per_atom": 5}, "structure": {"cell": {"a": 7.783, "b": 11.274, "c": 6.413, "beta": 123.13}, "sites": [["Na", "4a", 0, 0.0005, 0], ["Na", "4a", 0.037, 0.4456, 0.3623], ["Na", "4a", 0.1544, 0.2604, 0.7746], ["Na", "4a", 0.3161, 0.2063, 0.3817], ["O", "4a", 0.1671, 0.376, 0.0999], ["O", "4a", 0.2751, 0.0049, 0.4452], ["O", "4a", 0.3546, 0.104, 0.0572], ["O", "4a", 0.3581, 0.365, 0.6666], ["O", "4a", 0.3708, 0.3606, 0.1742], ["O", "4a", 0.483, 0.2707, 0.8084]], "relaxed_in": "r²SCAN", "before_relaxation": {"source": "a calculated one, made by putting other elements into a structure from the Materials Project or the Crystallography Open Database and relaxing it with the learned potential PET-OMat", "space_group": "I-43d", "cell": {"a": 7.933}, "sites": [["Na", "16c", 0.0495, 0.0495, 0.0495], ["O", "24d", 0.2859, 0, 0.25]]}}, "notes_on_the_results": {"notes": ["The states at the Fermi level are averaged over about 0.1 eV. Its bands overlap so little that this average may be what gives it most of them, so they and the Sommerfeld coefficient are only rough.", "The crystal's relaxation began in space group I-43d with 20 atoms in the primitive cell, and didn't keep that symmetry.", "Through its 6 O, Na1 shares faces with 2 Na, edges with 3 Na, and corners with 12 Na (Na–O–Na 86 to 168°). Through their 8 O, Na2 to Na4 each share faces with 6 Na, edges with 3 Na, and corners with 8 Na.", "The magnetic order is undecided, since the lowest states are too close to rank with confidence.", "Any gap is under 0.05 eV, as the valence and conduction bands touch or nearly do. They are at most 0.02 eV apart. The crystal's O₂ or O₃ groups have unpaired electrons, which r²SCAN spreads into a band. The superoxides of K, Rb and Cs are really insulators (Kováčik et al., 2012, arXiv:1206.1423), and this crystal may well be one too."]}, "run_times": {"relaxation_and_ground_state": ["The learned potential PET-MAD, first guess at the structure, which DFT may not use (20 atoms): 15 s on 4 vCPUs (Intel Xeon).", "r²SCAN single point, 12 runs: from 5 s (20 atoms, 5×5×5 k-mesh, light settings) to 3.9 min (40 atoms, 108 k-points, spin-polarised, light settings) on 4 vCPUs, summing to 12 min.", "r²SCAN single point, 7 runs (40 atoms, spin-polarised): from 26 s (54 k-points, light settings) to 1.8 min (256 k-points) on 16 vCPUs, summing to 7.8 min.", "r²SCAN single point, 2 runs (spin-polarised): 4 s (40 atoms, 108 k-points, light settings) and 5 s (20 atoms, 448 k-points) on one H100 GPU.", "r²SCAN relaxation (20 atoms, 6×6×6 k-mesh, spin-polarised, 6 steps): 55 s on 4 vCPUs (Intel Xeon Platinum 8488C).", "r²SCAN relaxation, 3 runs (40 atoms, spin-polarised): from 80 s (48 k-points, 18 steps) to 8.0 min (256 k-points, 11 steps) on 16 vCPUs (AMD EPYC), summing to 13 min.", "r²SCAN single point with band energies (20 atoms, 448 k-points, bands at 252 k-points, spin-polarised): 6 s on one H100 GPU.", "r²SCAN single point with band energies, 2 runs (20 atoms, 448 k-points, bands at 22 k-points, spin-polarised): 30 to 32 s each on 16 vCPUs (AMD EPYC).", "r²SCAN single point with band energies (20 atoms, 448 k-points, bands at 32 k-points, spin-polarised): 4.1 min on 4 vCPUs (Intel Xeon Platinum 8259CL).", "Together these used 7.1 vCPU-hours and 14 s of an H100."]}}